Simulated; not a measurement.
{"formula": "Hg2CrTa2Se6", "space_group": "C2/m", "property": "electric field gradients and quadrupole couplings", "method": {"name": "r²SCAN+rVV10", "program": "dft", "known_error": "These runs use the DFT code's usual PAW data, as the ground state did."}, "notes": ["The gradients are for atoms at rest. Vzz is the tensor's principal value of largest size. A coupling is the size of eQVzz/h, for the isotope's tabulated quadrupole moment Q (Stone, IAEA, INDC(NDS)-0833, 2021). A site's number counts its element's sites in the structure's order.", "Spin–orbit coupling is left out, which can move the gradients at and beside Hg and Ta. In our tests it moved some heavy elements' by next to nothing, and Bi's in Bi₂Se₃ by over half.", "We haven't compared a gradient at Hg with measurement, so the known error doesn't cover it.", "The gradients are those of the magnetic state, whose order, uneven filling of the orbitals or slight distortion can give a site a gradient or an asymmetry that the structure's symmetry forbids. Where it makes a site's atoms differ, the largest is given. An NQR line leaves out the hyperfine field of that order, which would split it.", "The remaining notes are on the crystal's structure and ground state.", "Without a U, r²SCAN+rVV10 can turn an insulating sulfide or selenide with moments into a metal, as r²SCAN did GaV₄S₈ in our tests, though most such metals had no gap in HSE06 either.", "r²SCAN+rVV10 can give a metal moments that are too large, or that the real one lacks, and can choose the wrong order."], "caution": "Some of these results are doubtful; see the notes after them.", "structure": {"cell": {"a": 6.072, "b": 10.513, "c": 9.114, "beta": 104.7}, "sites": [["Hg", "4g", 0, 0.1789, 0], ["Cr", "2c", 0, 0, 0.5], ["Ta", "4h", 0, 0.3331, 0.5], ["Se", "4i", 0.2583, 0, 0.3218], ["Se", "8j", 0.2313, 0.163, 0.6788]], "relaxed_in": "r²SCAN+rVV10", "starting_structure": "a calculated one from the Alexandria database"}, "values": {"sites": {"Hg": {"Vzz_1e21_V_per_m2": 1.91, "asymmetry": 0.45, "Vzz_axis": "along b (towards a neighbouring Hg)", "isotope": "201Hg", "quadrupole_coupling_size_MHz": 17.9, "highest_NQR_line_MHz": 9.23}, "Cr": {"Vzz_1e21_V_per_m2": -2.81, "asymmetry": 0.0, "isotope": "53Cr", "quadrupole_coupling_size_MHz": 10.2, "highest_NQR_line_MHz": 5.1}, "Ta": {"Vzz_1e21_V_per_m2": -12.6, "asymmetry": 0.03, "isotope": "181Ta", "quadrupole_coupling_size_MHz": 967, "highest_NQR_line_MHz": 207}, "Se1": {"Vzz_1e21_V_per_m2": 5.88, "asymmetry": 0.37}, "Se2": {"Vzz_1e21_V_per_m2": 7.32, "asymmetry": 0.3}}}, "ground_state": {"method": "r²SCAN+rVV10", "program": "dft", "energy_above_hull_meV_per_atom": 84, "magnetic_order": "ferromagnetic", "kind_of_order_is_decided_in_this_method": false}, "notes_on_the_results": {"notes": ["At Cr, Ta, Se1 and Se2, a coarser mesh of k-points may change the gradient by up to a quarter, or by 0.04 × 10²¹ V/m² where it is small.", "The remaining notes are on the crystal's structure and ground state.", "The crystal's strongest bonds, judged by their lengths, formed layers before its relaxation, and now form a three-dimensional network.", "The magnetic order is undecided, since the lowest states are too close to rank with confidence."]}, "run_times": {"this_property": ["r²SCAN+rVV10 single point with electric field gradients (11 atoms, 648 k-points, spin-polarised): 3.5 min on 16 vCPUs (Intel Xeon).", "r²SCAN+rVV10 single point with electric field gradients on a coarser k-mesh as a check (11 atoms, 324 k-points, spin-polarised): 56 s on 16 vCPUs (Intel Xeon).", "Together these used 71 vCPU-minutes."]}}